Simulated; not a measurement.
{"formula": "Rb2AgSbCl6", "space_group": "P2_1/c", "property": "relaxed structure and formation energy", "method": {"name": "r²SCAN+rVV10", "program": "dft"}, "notes": ["A learned potential took the relaxation's first steps, and DFT finished it. No distortion of lower symmetry was looked for, except any that an order of spins or orbitals brings, so the crystal may be unstable against one.", "The values with spin–orbit coupling rest on a further run, with no atom moved. All the others leave it out.", "The hull is built from a list of measured and predicted phases of these elements, in the same method. Most of those were relaxed by a learned potential and then loosely by DFT, which in a few left the potential's cell as it was.", "In our tests the cohesive energies of 22 transition metals missed by 0.4 eV per atom on average, and a compound carries its elements' errors in proportion.", "A label such as Cl1 counts that element's sites, in the structure's order.", "The formation energy is relative to bcc Rb, fcc Ag, rhombohedral Sb and Cl₂ molecules.", "r²SCAN+rVV10 puts Cu's and Ag's filled d levels too high, so such a compound's gap is typically 1 to 2 eV too narrow, and can close."], "structure": {"cell": {"a": 7.263, "b": 7.487, "c": 12.738, "beta": 124.33}, "sites": [["Rb", "4e", 0.233, 0.0568, 0.7496], ["Ag", "2a", 0, 0, 0], ["Sb", "2d", 0.5, 0, 0.5], ["Cl", "4e", 0.1706, 0.2019, 0.4668], ["Cl", "4e", 0.2698, 0.7065, 0.47], ["Cl", "4e", 0.3137, 0.0031, 0.2515]], "relaxed_in": "r²SCAN+rVV10", "before_relaxation": {"source": "a calculated one from the Open Quantum Materials Database", "space_group": "P2_1/c", "cell": {"a": 7.451, "b": 7.521, "c": 12.956, "beta": 124.87}, "sites": [["Rb", "4e", 0.238, 0.0489, 0.7495], ["Ag", "2a", 0, 0, 0], ["Sb", "2d", 0.5, 0, 0.5], ["Cl", "4e", 0.1754, 0.2023, 0.4667], ["Cl", "4e", 0.2673, 0.7083, 0.468], ["Cl", "4e", 0.3176, 0.0068, 0.2527]]}}, "values": {"formation_energy_eV_per_atom": -1.532, "energy_above_hull_meV_per_atom": 3, "cohesive_energy_eV_per_atom": 3.08, "band_gap_eV": 1.89, "gap_is_direct": false, "least_direct_gap_eV": 2.61, "density_g_per_cm3": 3.56, "volume_Å3_per_atom": 28.6, "magnetic_order": "none", "formation_energy_with_spin_orbit_eV_per_atom": -1.527, "band_gap_with_spin_orbit_eV": 1.81, "least_direct_gap_with_spin_orbit_eV": 2.28, "dimensions_of_bonding": 3, "is_polar": false, "nearest_neighbours_Å": {"Sb–Cl": 2.65, "Ag–Cl": 2.69, "Rb–Cl": 3.29}, "neighbours": {"Rb": "9 Cl at 3.29 to 3.99 Å [1 more Cl at 4.23 Å]", "Ag": "6 Cl (4 at 2.69 and 2 at 2.70 Å) [AgCl₆ octahedron]", "Sb": "6 Cl (4 at 2.65 and 2 at 2.66 Å) [SbCl₆ octahedron]", "Cl1": "1 Sb at 2.65 Å, 1 Ag at 2.70 Å (Sb–Cl–Ag 154°) and 3 Rb (1 at 3.29 and 2 at 3.54 Å)", "Cl2": "1 Sb at 2.66 Å, 1 Ag at 2.69 Å (Sb–Cl–Ag 155°) and 3 Rb (1 at 3.31, 1 at 3.54 and 1 at 3.58 Å)", "Cl3": "1 Sb at 2.65 Å, 1 Ag at 2.69 Å (Sb–Cl–Ag 160°) and 3 Rb (1 at 3.33, 1 at 3.34 and 1 at 3.99 Å)"}, "lowest_mixture_of_other_formulas": [{"formula": "Rb2SbCl5", "space_group": "P2_1/c", "share_of_atoms": 0.8, "formation_energy_eV_per_atom": -1.751, "structure_is_by_analogy": true}, {"formula": "AgCl", "space_group": "Fm-3m", "share_of_atoms": 0.2, "formation_energy_eV_per_atom": -0.673, "structure_is_from": "the Materials Project"}], "energy_above_that_mixture_meV_per_atom": 3}, "notes_on_the_results": {"notes": ["Through its 6 Cl, Ag shares corners with 6 Sb. Through its 6 Cl, Sb shares corners with 6 Ag. That count leaves out Rb.", "Another structure of this formula, one from the Materials Project in space group Fm-3m, lies 14 meV per atom above the crystal.", "The relaxed crystal is itself among the listed phases, one from OQMD.", "No moments survive from a start with parallel spins.", "The band gap is indirect, from Γ to the zone-boundary point k = (0.5, 0, 0). The least direct gap lies at Γ. Here k is in the reciprocal axes of the conventional cell."], "on_the_method": {"known_error": "On compounds with a large volume per atom in our tests, it missed measured formation enthalpies by 0.06 eV per atom and volumes by 1.7% on average. Its competing phases and elements may have used any of our builds. Put on one zero, their energies agreed within 0.13 meV per atom in nine of ten, but about one magnetic run in fifty ended in another state."}}, "run_times": {"relaxation_and_ground_state": ["The learned potential PET-MAD, first guess at the structure, which DFT may not use (20 atoms): 13 s on 4 vCPUs (AMD EPYC).", "r²SCAN+rVV10 single point, 2 runs (20 atoms): 5 s (18 k-points, spin-polarised) and 11 s (72 k-points) on 16 vCPUs.", "r²SCAN+rVV10 single point (20 atoms, 12 k-points): 25 s on 4 vCPUs (Intel Xeon).", "r²SCAN+rVV10 relaxation (20 atoms, 18 k-points, 5 steps): 12 s on 16 vCPUs (Intel Xeon).", "r²SCAN+rVV10 single point with band energies, 2 runs (20 atoms, 24 k-points): 22 s (bands at 40 k-points) and 31 s (bands at 54 k-points) on 16 vCPUs (Intel Xeon).", "r²SCAN+rVV10+SOC single point with band energies (20 atoms, 12 k-points, bands at 11 k-points): 35 s on 16 vCPUs (Intel Xeon).", "Together these used 33 vCPU-minutes."]}}